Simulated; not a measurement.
{"formula": "Cu2InAlTe4", "space_group": "I-42m", "property": "electronic permittivity and Born charges", "method": {"name": "HSE06 perturbation theory, with the ions held, on the structure from r²SCAN+rVV10", "program": "dft", "known_error": "In our tests of HSE06 on 19 crystals without moments, the electronic permittivity was typically 2% from the measured one, and at worst 35% too low."}, "notes": ["Those differ slightly, which adds to the error of any difference between the runs, and can by itself fail a check.", "The structure's stability wasn't tested in HSE06.", "The values leave out spin–orbit coupling.", "The remaining notes are on the crystal's structure and ground state.", "r²SCAN+rVV10 puts Cu's and Ag's filled d levels too high, so such a compound's gap is typically 0.6 to 1.1 eV too narrow, and can close.", "With spin–orbit coupling a gap in r²SCAN+rVV10 is usually too narrow, so it needn't be nearer the real one than the gap without."], "caution": "Some of these results are doubtful; see the notes after them.", "structure": {"cell": {"a": 6.1, "c": 12.197}, "sites": [["Cu", "4d", 0, 0.5, 0.25], ["In", "2a", 0, 0, 0], ["Al", "2b", 0, 0, 0.5], ["Te", "8i", 0.2372, 0.2372, 0.3638]], "relaxed_in": "r²SCAN+rVV10", "starting_structure": "a calculated one from the Alexandria database"}, "values": {"electronic_permittivity": null, "refractive_index": null, "principal_refractive_indices": null, "birefringence": null, "reflectance_below_the_gap": null, "electronic_polarisability_Å3_per_formula_unit": null, "electronic_permittivity_tensor": null, "born_charges_e": null}, "ground_state": {"method": "r²SCAN+rVV10", "program": "dft", "energy_above_hull_meV_per_atom": 3, "magnetic_order": "none"}, "notes_on_the_results": {"notes": ["The numbers that follow are only as calculated, and are too unsure to count as results. The response to a field didn't converge with the k-points of our usual mesh, and no finer one was run.", "Electronic permittivity ε∞, with the ions held: 7.90 in the plane of a and b and 8.05 along c, with a mean of 7.95. Well below the gap and above the vibrations, the mean gives a refractive index of 2.819, and the birefringence is 0.027, with the higher index for a field along c.", "Born charges in e, as means over directions: Cu +0.81, In +2.80, Al +2.40, Te −1.70 (principal values −2.40, −1.57 and −1.14).", "Where the gap without exact exchange is narrow or closed, as it is here, HSE06's electronic permittivity can be far off."]}, "run_times": {"this_property": ["HSE06 single point (8 atoms, 32 k-points): 18 s on 16 vCPUs (AMD EPYC).", "HSE06 DFPT permittivity and Born charges with their ground state (8 atoms, 32 k-points): 13 min on 16 vCPUs (AMD EPYC).", "r²SCAN DFPT permittivity and Born charges with their ground state (8 atoms, 32 k-points): 92 s on 4 vCPUs (AMD EPYC).", "r²SCAN DFPT permittivity and Born charges with their ground state (8 atoms, 200 k-points, further k-points of its own for the field's response): 61 s on 16 vCPUs (AMD EPYC).", "Together these used 3.9 vCPU-hours."]}}